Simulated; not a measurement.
{"formula": "K2Te", "space_group": "Fm-3m", "property": "Bader charges", "method": {"name": "r²SCAN+rVV10, with Bader's analysis of the density", "program": "our DFT code", "known_error": "In our tests on over 100 crystals, our DFT code's and VASP's mean charges of an element differed by 0.01 e in the median, and by about 0.3 e at most, in perchlorates, where our DFT code's match a calculation with all the electrons."}, "notes": ["A Bader charge is not an oxidation state: in a salt it's usually smaller, and in an alloy it also counts how the atoms share the space.", "Our own script averages the atoms' charges, and gives any maximum of the density on a bond between two like atoms of a non-metal or metalloid to those atoms.", "The values leave out spin–orbit coupling.", "The remaining notes are on the crystal's structure and ground state.", "The gap in r²SCAN+rVV10 is typically 20 to 30% too narrow, by our tests.", "With spin–orbit coupling a gap in r²SCAN+rVV10 is usually too narrow, so it needn't be nearer the real one than the gap without."], "values": {"mean_charges_e": {"K": 0.77, "Te": -1.55}, "mean_basin_volumes_Å3": {"K": 25.6, "Te": 71.6}}, "structure": {"cell": {"a": 8.12}, "sites": [["K", "8c", 0.25, 0.25, 0.25], ["Te", "4a", 0, 0, 0]], "relaxed_in": "r²SCAN+rVV10", "starting_structure": "a measured one from the Crystallography Open Database"}, "ground_state": {"method": "r²SCAN+rVV10", "program": "our DFT code", "energy_above_hull_meV_per_atom": 0, "magnetic_order": "none"}, "notes_on_the_results": {"notes": ["The basins leave out 8% of the cell, where the density is under 0.001 electrons per bohr³."]}, "run_times": {"this_property": ["Our DFT code, r²SCAN+rVV10 single point with Bader charges (3 atoms, 7×7×7 k-mesh): 12 s on 4 vCPUs (Intel Xeon)."]}}